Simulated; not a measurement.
{"formula": "Ca3AgGa3Sn2", "space_group": "P-62m", "property": "optical response and colour of a metal", "method": {"name": "r²SCAN", "program": "dft", "known_error": "In our tests on 21 metals, its reflectance near 633 nm missed the measured one by 4 percentage points in the median, but by 19 to 28 in copper, TiN and AuAl₂, and in an earlier test by 38 in VN."}, "notes": ["The spectrum is that of independent particles, without local fields or spin–orbit coupling. The free electrons' damping isn't calculated, but taken as 0.1 eV. The transitions between bands are smeared by 0.1 eV, and their lifetimes, which would smooth peaks and dips, are left out.", "A reflectance is a flat surface's at normal incidence, and the colour is that of its mirror reflection in daylight. They and ε are means over polarisations. The film is free-standing and has that mean ε, and the sunlight is AM1.5G. The sphere is far smaller than the wavelength, and a value for a range is a mean over photon energy. The dip is the lowest clear local minimum from 390 to 750 nm, and its place is only rough.", "The lowest plasmon is taken as the first energy at which ε₁ rises through zero with an ε₂ under 2, or under 5 if that zero is sharp. The strongest peak of energy loss can lie far higher. Over 8 eV ε₁ often grazes zero, so the plasmon can be many eV wide, and another zero could have counted. Its energy hasn't been tested against measurement."], "values": {"unscreened_plasma_energy_of_free_electrons_eV": 3.42, "least_unscreened_plasma_energy_over_polarisations_eV": 3.24, "polarisation_of_plasmon_and_onset": "along c", "lowest_plasmon_eV": 13.15, "interband_onset_eV": null, "reflectance_percent": {"450 nm": 56, "550 nm": 65, "633 nm": 66, "650 nm": 65}, "permittivity_at_633_nm": {"ε1": -9.4, "ε2": 33}, "dip_in_reflectance": {"wavelength_nm": 410, "reflectance_percent": 53}, "interband_ε2": {"0.5 eV": 8.0, "0.75 eV": 19, "1 eV": 48, "1.25 eV": 45, "1.5 eV": 29, "2 eV": 30, "3 eV": 12, "5 eV": 4.6}, "plasmonic_quality_−ε1/ε2_at_633_nm": 0.29, "colour_CIELAB": {"L*": 84, "a*": 0, "b*": 7, "C*": 7}, "sunlight_absorbed_by_an_opaque_piece_percent": 39, "daylight_through_a_10_nm_film_percent": 18, "width_of_hyperbolic_range_eV": 0.0, "absorption_of_a_small_sphere_in_water_um2_per_um3": {"400 to 700 nm": 15, "700 to 1350 nm": 4.1}, "mean_interband_ε2_from_800_to_2500_nm": 33}, "structure": {"cell": {"a": 7.315, "c": 4.552}, "sites": [["Ca", "3f", 0.4135, 0, 0], ["Ag", "1a", 0, 0, 0], ["Ga", "3g", 0.77, 0, 0.5], ["Sn", "2d", "1/3", "2/3", 0.5]], "relaxed_in": "r²SCAN", "starting_structure": "a guess, made by putting other elements into a known structure and scaling its cell"}, "ground_state": {"method": "r²SCAN", "program": "dft", "energy_above_hull_meV_per_atom": 81, "magnetic_order": "none"}, "notes_on_the_results": {"notes": ["The free electrons' plasma energy is 3.42 eV (3.2 across c and 3.7 along c). The plasmon is given for light polarised along c, where the crystal conducts best. That polarisation's ε₁ first rises through zero at 0.62 eV, but with an ε₂ of 8.7 that is too damped to count as a plasmon. The lowest zero that is sharp, or has little loss, is the plasmon at 13.15 eV.", "Up to 8 eV, the mean ε₂ of the transitions between bands has local peaks of 48 at 1.1 eV and 41 at 1.8 eV. For light polarised along c, the ε₂ of the transitions between bands is already over 1 at 0.3 eV, the lowest energy that is looked at, so no onset is given. A clear window, in which it stays under 1 just above the plasmon, is looked for only where the plasmon lies under 5 eV.", "At 633 nm, by axis, ε is −15 + 36i across c and 1.7 + 26i along c. Depending on the polarisation, it reflects 70% across c and 57% along c, a contrast of 14 points by the unrounded values.", "The absorption of a small sphere of it in water has no strong, clear peak between 0.5 and 5 eV, but rises to 142 μm² per μm³ by 5 eV. The sphere's plasmon needs ε₁ near −3.5 and a small ε₂.", "From 2.78 eV to 4.19 eV, ε₁ is negative for one polarisation and positive for another, and that is the widest of several such stretches. But to count as hyperbolic it has to be larger in size than ε₂ in both, and no such range is 0.05 eV wide. Within that stretch it comes nearest at 3.08 eV, where ε is −10 + 15i across c and 4.1 + 7.4i along c."]}, "run_times": {"this_property": ["r²SCAN single point with independent-particle optics (9 atoms, 360 k-points, 134 bands, k·p interpolation between the k-points): 96 s on 4 vCPUs (AMD EPYC)."]}}